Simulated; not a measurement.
{"formula": "P4S3", "space_group": "Pnma", "property": "relaxed structure and ground state", "method": {"name": "HSEsol", "program": "dft", "in_general": "The crystal is relaxed with density functional theory in a plane-wave PAW code, using HSEsol, a hybrid of PBEsol with a quarter of exact exchange at short range, with spin. DFT starts from a learned potential's guess (PET-MAD or PET-OMat) where that lies near the starting structure, and from the starting structure too where the guess goes far. A few collinear magnetic orders are tried wherever a moment survives, and the relaxation keeps the starting symmetry unless such an order lowers it. All this is at 0 K, for perfectly ordered crystals, without zero-point energy, spin–orbit coupling, a Hubbard U or long-range dispersion forces. Here r²SCAN relaxes each crystal first and searches its magnetic orders. HSEsol then relaxes it again on a coarser k-mesh, and its energy is corrected to the usual mesh by the change that r²SCAN shows between the two. In HSE06, where we tested it, that leaves an error of about 2 meV per atom in an insulator, and up to 20 in a metal. Where both functionals give a crystal no moments and a gap of over 0.15 eV, and r²SCAN shows that the coarser mesh displaces its structure, that is corrected in the same way.", "caveats": ["HSEsol keeps HSE06's screening length, which HSE06's authors chose partly by its agreement with 13 solids' measured band gaps, and this crystal may have been among them."]}, "values": {"volume_Å3_per_atom": 25.59, "density_g_per_cm3": 2.04, "formation_energy_eV_per_atom": -0.152, "band_gap_eV": 3.41, "least_direct_gap_eV": 3.43, "magnetic_order": "none"}, "structure": {"cell": {"a": 10.397, "b": 9.548, "c": 14.433}, "sites": [["P", "4c", 0.0236, 0.25, 0.0105], ["P", "4c", 0.0717, 0.25, 0.2341], ["P", "4c", 0.2025, 0.25, 0.6864], ["P", "4c", 0.4663, 0.25, 0.9638], ["P", "8d", 0.0346, 0.1337, 0.7433], ["P", "8d", 0.2292, 0.1332, 0.1634], ["S", "4c", 0.1676, 0.25, 0.5441], ["S", "4c", 0.424, 0.25, 0.3633], ["S", "8d", 0.0721, 0.5824, 0.374], ["S", "8d", 0.1499, 0.0831, 0.0351]], "relaxed_in": "HSEsol", "starting_structure": "a calculated one from the Materials Project", "before_relaxation": {"space_group": "Pnma", "cell": {"a": 10.702, "b": 9.864, "c": 14.258}, "sites": [["P", "4c", 0.0228, 0.25, 0.0097], ["P", "4c", 0.0797, 0.25, 0.2358], ["P", "4c", 0.208, 0.25, 0.6789], ["P", "4c", 0.4683, 0.25, 0.965], ["P", "8d", 0.048, 0.137, 0.7428], ["P", "8d", 0.2301, 0.1366, 0.16], ["S", "4c", 0.1651, 0.25, 0.5357], ["S", "4c", 0.4315, 0.25, 0.3595], ["S", "8d", 0.0634, 0.5868, 0.3724], ["S", "8d", 0.1475, 0.0875, 0.0318]]}}, "notes_on_the_results": {"notes": ["Relaxed P₄S₃: space group Pnma, 56 atoms in the primitive cell, 25.59 Å³ per atom, 2.04 g/cm³", "Neighbours: P1 and P4 have 3 S at 2.10 Å. P2, P3, P5 and P6 have 1 S at 2.08 to 2.09 Å and 2 P at 2.22 to 2.23 Å. S1, S2, S3 and S4 have 2 P at 2.08 to 2.10 Å (103° apart).", "The strongest bonds, judged by their lengths, form separate P₄S₃ groups, and the shortest contact between those is S–S at 3.64 Å.", "DFT ends in this structure both from the starting structure and from a learned potential's guess. Those two relaxations were in r²SCAN, from whose result HSEsol went on.", "Formation energy: −0.152 eV per atom, from black P (space group Cmce; measured enthalpies usually start from red P or else from white P, which lies higher) and orthorhombic S₈ (space group Fddd).", "Magnetism: no moments.", "r²SCAN had relaxed the crystal to 27.03 Å³ per atom.", "Band gap (HSEsol): 3.41 eV, indirect, from Γ to a point near k = (0, 0.22, 0). At their nearest, the two edges' k-points lie 0.15 Å⁻¹ apart. The least direct gap is 3.43 eV, at Γ. On this structure r²SCAN's gap is 2.80 eV, and its least direct gap is 2.81 eV. Here k is in the reciprocal axes of the conventional cell."]}, "run_times": {"this_calculation": ["The learned potential PET-MAD, first guess at the structure, which DFT may not use (56 atoms): 13 s on 4 vCPUs (Intel Xeon).", "r²SCAN single point, 3 runs (56 atoms): from 15 s (8 k-points, spin-polarised) to 29 s (36 k-points) on 16 vCPUs, summing to 64 s.", "r²SCAN single point (56 atoms, 4 k-points): 33 s on 4 vCPUs (Intel Xeon).", "r²SCAN relaxation, 4 runs (56 atoms): from 13 s (4 k-points, 5 steps) to 29 s (8 k-points, 9 steps) on 16 vCPUs (AMD EPYC), summing to 87 s.", "HSEsol relaxation (56 atoms, 4 k-points, 16 steps): 36 min on 32 vCPUs (AMD EPYC).", "r²SCAN single point with band energies, 2 runs (56 atoms, 8 k-points): 17 s (bands at 11 k-points) and 33 s (bands at 33 k-points) on 16 vCPUs (AMD EPYC).", "HSEsol single point with band energies (56 atoms, 4 k-points, bands at 1 k-point): 4.9 min on 32 vCPUs (AMD EPYC).", "Together these used 23 vCPU-hours."]}}